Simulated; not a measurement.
{"formula": "Ag5TeO4", "space_group": "C2/m", "property": "plasma frequency and Fermi velocity", "method": {"name": "r²SCAN", "program": "The DFT code and BoltzTraP2 26.3.1", "known_error": "In our tests on 28 metals, its plasma frequencies missed the measured ones by 13% in the median and were mostly too high, most of all in the magnets Fe and FeSn, at 1.7 and 2.6 times the measured."}, "notes": ["BoltzTraP2 interpolated the bands from 3172 irreducible k-points. The sums over the Fermi surface are at 300 K, without spin–orbit coupling. The plasma frequency is Drude's, unscreened. All electrons are taken to have one mean free path λ, which isn't calculated. Correlations that make electrons heavier are left out."], "structure": {"cell": {"a": 12.357, "b": 3.069, "c": 7.986, "beta": 103.69}, "sites": [["Ag", "2a", 0, 0, 0], ["Ag", "4i", 0.3127, 0, 0.7318], ["Ag", "4i", 0.3316, 0, 0.0944], ["Te", "2c", 0, 0, 0.5], ["O", "4i", 0.1488, 0, 0.4916], ["O", "4i", 0.4734, 0, 0.3315]], "relaxed_in": "r²SCAN", "starting_structure": "a calculated one from the Alexandria database"}, "values": {"plasma_frequency_eV": 3.81, "rms_fermi_velocity_1e5_m_per_s": 9.31, "resistivity_times_mean_free_path_1e-16_ohm_m2": 32.4, "lowest_plasma_frequency_eV": 1.6, "highest_plasma_frequency_eV": 5.51, "resistivity_times_mean_free_path_along_best_axis_1e-16_ohm_m2": 16.4, "resistivity_times_mean_free_path_along_worst_axis_1e-16_ohm_m2": 131}, "ground_state": {"method": "r²SCAN", "program": "dft", "energy_above_hull_meV_per_atom": 83, "magnetic_order": "none"}, "notes_on_the_results": {"notes": ["The plasma frequency is 5.51 eV along b, 3.25 at 2° from a and 1.60 at 2° from the normal to the ab plane, with a root mean square of 3.81. On their own k-mesh, these sums have 0.094 states per eV and atom at the Fermi level.", "The resistivity times λ is 16.4 × 10⁻¹⁶ Ω m² along b, 41.5 at 2° from a and 131 at 2° from the normal to the ab plane, with a harmonic mean of 32.4."]}, "run_times": {"this_property": ["r²SCAN single point with band energies, 9 runs (10 atoms, 375 k-points): from 9 s (bands at 148 k-points) to 19 s (bands at 1,058 k-points) on 16 vCPUs (AMD EPYC), summing to 2.1 min.", "BoltzTraP2, band interpolation and Boltzmann transport, 3 runs (10 atoms): from 7 s (3 bands, 427 irreducible k-points) to 10 s (4 bands, 1,009 irreducible k-points) on 4 vCPUs (AMD EPYC), summing to 25 s.", "BoltzTraP2, band interpolation and Boltzmann transport (10 atoms, 3 bands, 3,172 irreducible k-points): 26 s on 32 vCPUs (Intel Xeon).", "Together these used 49 vCPU-minutes."]}}